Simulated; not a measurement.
{"formula": "Ni3Pt5", "space_group": "P4/mmm", "property": "relaxed structure and formation energy", "method": {"name": "r²SCAN", "program": "our DFT code", "known_error": "On magnetic metals in our tests, it missed measured formation enthalpies by 0.08 eV per atom and volumes by 2% on average. Its competing phases and elements may have used one too. Put on one zero, their energies agreed within 0.13 meV per atom in nine of ten, but about one magnetic run in fifty ended in another state."}, "notes": ["A learned potential took the relaxation's first steps, and DFT finished it. No distortion of lower symmetry was looked for, except any that an order of spins or orbitals brings, so the crystal may be unstable against one.", "The values with spin–orbit coupling rest on a further run, with no atom moved and the spins started along c. All the others leave it out. In our tests on six compounds, our DFT code and VASP differed by 0.01 eV per atom on average in the coupling's effect on the formation energy.", "The hull is built from a list of measured and predicted phases of these elements, in the same method. Most of those were relaxed by a learned potential and then loosely by DFT, which in a few left the potential's cell as it was.", "In our tests the cohesive energies of 22 transition metals missed by 0.4 eV per atom on average, and a compound carries its elements' errors in proportion.", "The states at the Fermi level are averaged over about 0.1 eV.", "A label such as Ni1 counts that element's sites, in the structure's order.", "The formation energy is relative to ferromagnetic fcc Ni and fcc Pt.", "Our list of phases has no other structure of this formula, so none was compared.", "r²SCAN can give a metal moments that are too large, or that the real one lacks, and can choose the wrong order."], "structure": {"cell": {"a": 2.731, "c": 14.679}, "sites": [["Ni", "1a", 0, 0, 0], ["Ni", "2h", 0.5, 0.5, 0.3791], ["Pt", "1b", 0, 0, 0.5], ["Pt", "2g", 0, 0, 0.2606], ["Pt", "2h", 0.5, 0.5, 0.1187]], "relaxed_in": "r²SCAN", "before_relaxation": {"source": "a calculated one from the Alexandria database", "space_group": "P4/mmm", "cell": {"a": 2.734, "c": 15.026}, "sites": [["Ni", "1a", 0, 0, 0], ["Ni", "2h", 0.5, 0.5, 0.3792], ["Pt", "1b", 0, 0, 0.5], ["Pt", "2g", 0, 0, 0.2596], ["Pt", "2h", 0.5, 0.5, 0.1194]]}}, "values": {"formation_energy_eV_per_atom": -0.125, "energy_above_hull_meV_per_atom": 1, "cohesive_energy_eV_per_atom": 5.42, "band_gap_eV": 0.0, "states_at_fermi_level_per_eV_per_atom": 0.87, "unenhanced_sommerfeld_coefficient_mJ_per_K2_per_mol_of_atoms": 2.05, "density_g_per_cm3": 17.47, "volume_Å3_per_atom": 13.68, "magnetic_order": "ferromagnetic", "kind_of_order_is_decided_in_this_method": true, "net_moment_μB_per_formula_unit": 4.61, "formation_energy_with_spin_orbit_eV_per_atom": -0.112, "band_gap_with_spin_orbit_eV": 0.0, "states_at_fermi_level_with_spin_orbit_per_eV_per_atom": 0.92, "dimensions_of_bonding": 3, "is_polar": false, "nearest_neighbours_Å": {"Ni–Pt": 2.6}, "neighbours": {"Ni1": "8 Pt at 2.60 Å and 4 Ni at 2.73 Å [cuboctahedron]", "Ni2": "8 Pt (4 at 2.60 and 4 at 2.62 Å) and 4 Ni at 2.73 Å [cuboctahedron]", "Pt1": "8 Ni at 2.62 Å and 4 Pt at 2.73 Å [cuboctahedron]", "Pt2": "4 Ni at 2.60 Å and 8 Pt (4 at 2.73 and 4 at 2.84 Å) [cuboctahedron]", "Pt3": "4 Ni at 2.60 Å and 8 Pt (4 at 2.73 and 4 at 2.84 Å) [cuboctahedron]"}, "lowest_mixture_of_other_formulas": [{"formula": "NiPt2", "space_group": "I4/mmm", "share_of_atoms": 0.75, "formation_energy_eV_per_atom": -0.125, "structure_is_from": "Alexandria"}, {"formula": "NiPt", "space_group": "P4/mmm", "share_of_atoms": 0.25, "formation_energy_eV_per_atom": -0.132, "structure_is_from": "the Materials Project"}], "energy_above_that_mixture_meV_per_atom": 1}, "notes_on_the_results": {"notes": ["The relaxed crystal is itself among the listed phases, one from Alexandria."]}, "run_times": {"relaxation_and_ground_state": ["The learned potential PET-OMat, first guess at the structure, which DFT may not use (8 atoms): 10 s on 4 vCPUs (Intel Xeon).", "Our DFT code, r²SCAN single point, 13 runs: from 10 s (8 atoms, 324 k-points, light settings) to 57 s (16 atoms, 196 k-points, spin-polarised, light settings) on 4 vCPUs (AMD EPYC), summing to 5.4 min.", "Our DFT code, r²SCAN single point, 11 runs (spin-polarised, light settings): from 14 s (16 atoms, 196 k-points) to 51 s (32 atoms, 128 k-points) on 16 vCPUs (AMD EPYC), summing to 5.6 min.", "Our DFT code, r²SCAN relaxation, 3 runs (8 atoms, spin-polarised): from 12 s (392 k-points, 5 steps) to 25 s (784 k-points, 5 steps) on 16 vCPUs (AMD EPYC), summing to 60 s.", "Our DFT code, r²SCAN single point, 3 runs (8 atoms, 324 k-points, spin-polarised, light settings): 26 to 31 s each on 4 vCPUs (AMD EPYC), summing to 85 s.", "Our DFT code, r²SCAN single point with band energies (8 atoms, 784 k-points, bands at 213 k-points, spin-polarised): 24 s on 16 vCPUs (AMD EPYC).", "Our DFT code, r²SCAN single point with density of states (8 atoms, 162 k-points, 1,296-point k-mesh for the density of states, spin-polarised): 24 s on 4 vCPUs (AMD EPYC).", "Our DFT code, r²SCAN+SOC single point with density of states (8 atoms, 162 k-points, 1,296-point k-mesh for the density of states): 78 s on 16 vCPUs (AMD EPYC).", "Together these used 2.7 vCPU-hours."]}}